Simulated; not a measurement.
{"formula": "Ba3Pd2Ge4", "space_group": "C2/m", "property": "relaxed structure and formation energy", "method": {"name": "r²SCAN", "program": "dft", "known_error": "On alloys and other crystals with few anions or none in our tests, it missed measured formation enthalpies by 0.05 eV per atom and volumes by 1.5% on average. Its competing phases and elements may have used any of our builds. Put on one zero, their energies agreed within 0.13 meV per atom in nine of ten, but about one magnetic run in fifty ended in another state."}, "notes": ["A learned potential took the relaxation's first steps, and DFT finished it. No distortion of lower symmetry was looked for, except any that an order of spins or orbitals brings, so the crystal may be unstable against one.", "The hull is built from a list of measured and predicted phases of these elements, in the same method. Most of those were relaxed by a learned potential and then loosely by DFT, which in a few left the potential's cell as it was.", "In our tests the cohesive energies of 22 transition metals missed by 0.4 eV per atom on average, and a compound carries its elements' errors in proportion.", "The states at the Fermi level are averaged over about 0.1 eV.", "A label such as Ba1 counts that element's sites, in the structure's order.", "The formation energy is relative to bcc Ba, fcc Pd (ferromagnetic in r²SCAN, unlike the real metal; the moments lower that metal by about 10 meV per Pd atom) and diamond Ge.", "Our list of phases has no other structure of this formula, so none was compared."], "values": {"formation_energy_eV_per_atom": -0.725, "energy_above_hull_meV_per_atom": 40, "cohesive_energy_eV_per_atom": 4.04, "band_gap_eV": 0.0, "states_at_fermi_level_per_eV_per_atom": 0.41, "unenhanced_sommerfeld_coefficient_mJ_per_K2_per_mol_of_atoms": 0.96, "density_g_per_cm3": 6.21, "volume_Å3_per_atom": 27.17, "magnetic_order": "none", "dimensions_of_bonding": 3, "is_polar": false, "nearest_neighbours_Å": {"Pd–Ge": 2.48, "Ba–Ge": 3.43, "Ba–Pd": 3.48}, "neighbours": {"Ba1": "4 Pd at 3.48 Å, 8 Ge (4 at 3.53, 2 at 3.54 and 2 at 3.62 Å) and 2 Ba at 4.23 Å", "Ba2": "8 Ge at 3.43 to 3.68 Å, 4 Pd (2 at 3.51, 1 at 3.57 and 1 at 3.62 Å) and 4 Ba (2 at 4.23 and 2 at 4.30 Å)", "Pd": "3 Ge (2 at 2.48 and 1 at 2.54 Å) and 6 Ba at 3.48 to 3.62 Å", "Ge1": "2 Pd at 2.48 Å, 1 Ge at 2.52 Å and 6 Ba at 3.51 to 3.60 Å", "Ge2": "1 Pd at 2.54 Å, 2 Ge at 2.56 Å and 6 Ba at 3.43 to 3.68 Å"}, "lowest_mixture_of_other_formulas": [{"formula": "Ba2PdGe3", "space_group": "Fmmm", "share_of_atoms": 0.667, "formation_energy_eV_per_atom": -0.736, "structure_is_from": "Alexandria"}, {"formula": "BaPdGe", "space_group": "P2_13", "share_of_atoms": 0.333, "formation_energy_eV_per_atom": -0.822, "structure_is_by_analogy": true}], "energy_above_that_mixture_meV_per_atom": 40}, "structure": {"cell": {"a": 12.677, "b": 4.228, "c": 9.166, "beta": 95.3}, "sites": [["Ba", "2a", 0, 0, 0], ["Ba", "4i", 0.3277, 0, 0.336], ["Pd", "4i", 0.3936, 0, 0.7226], ["Ge", "4i", 0.0491, 0, 0.3865], ["Ge", "4i", 0.2772, 0, 0.9344]], "relaxed_in": "r²SCAN", "before_relaxation": {"source": "a calculated one from the Alexandria database", "space_group": "C2/m", "cell": {"a": 12.741, "b": 4.272, "c": 9.231, "beta": 95.79}, "sites": [["Ba", "2a", 0, 0, 0], ["Ba", "4i", 0.328, 0, 0.3362], ["Pd", "4i", 0.3932, 0, 0.7226], ["Ge", "4i", 0.0483, 0, 0.3853], ["Ge", "4i", 0.2761, 0, 0.933]]}}, "notes_on_the_results": {"notes": ["The relaxed crystal is itself among the listed phases, one from Alexandria.", "No moments survive from a start with parallel spins."]}, "run_times": {"relaxation_and_ground_state": ["The learned potential PET-MAD, first guess at the structure, which DFT may not use (9 atoms): 11 s on 4 vCPUs (AMD EPYC).", "r²SCAN single point, 2 runs (9 atoms): 16 s (48 k-points, spin-polarised) and 17 s (144 k-points, light settings) on 4 vCPUs (AMD EPYC).", "r²SCAN single point, 2 runs (9 atoms): 9 s (144 k-points, spin-polarised, light settings) and 10 s (384 k-points) on 16 vCPUs (AMD EPYC).", "r²SCAN relaxation (9 atoms, 162 k-points, 5 steps): 15 s on 16 vCPUs (AMD EPYC).", "r²SCAN single point with band energies (9 atoms, 200 k-points, bands at 277 k-points): 17 s on 16 vCPUs (AMD EPYC).", "Together these used 17 vCPU-minutes."]}}